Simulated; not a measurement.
{"formula": "NaLi2AsSe4", "space_group": "I-42m", "property": "effective masses", "method": {"name": "r²SCAN+rVV10 without spin–orbit coupling or phonons, as the bare bands' conductivity masses, averaged over each edge's carriers at 300 K", "program": "The DFT code and BoltzTraP2 26.3.1", "known_error": "In our tests against HSE06 with spin–orbit coupling, r²SCAN's mean masses were 8% off for the electrons of 12 semiconductors and 13% off for the holes of nine, which were mostly too light."}, "notes": ["A carrier's mass is the harmonic mean over directions.", "The distance to the next band is the least at one k-point, among the states within 0.1 eV of the edge.", "A density-of-states mass gives the effective density of states at 300 K, and can lie under the conductivity mass where a band isn't parabolic.", "Coordinates of k are in the reciprocal axes of the conventional cell.", "The remaining notes are on the crystal's structure and ground state.", "The gap in r²SCAN+rVV10 is typically 20 to 30% too narrow, by our tests."], "structure": {"cell": {"a": 6.686, "c": 8.504}, "sites": [["Na", "2a", 0, 0, 0], ["Li", "4d", 0, 0.5, 0.25], ["As", "2b", 0, 0, 0.5], ["Se", "8i", 0.2039, 0.2039, 0.3472]], "relaxed_in": "r²SCAN+rVV10", "starting_structure": "a calculated one from the Alexandria database"}, "values": {"electron_mass_mₑ": 0.51, "electron_masses_by_direction_mₑ": {"in the ab plane": 0.55, "along c": 0.46}, "electron_density_of_states_mass_mₑ": 0.5, "effective_density_of_conduction_states_at_300_K_per_cm3": 8.9e+18, "conduction_bottom_at": "zone-boundary point k = (0, 0, 1)", "distance_to_the_next_conduction_band_eV": 2.38, "hole_mass_mₑ": 1.6, "hole_masses_by_direction_mₑ": {"in the ab plane": 1.7, "along c": 1.3}, "hole_density_of_states_mass_mₑ": 1.4, "effective_density_of_valence_states_at_300_K_per_cm3": 4e+19, "valence_top_at": "zone-boundary point k = (0, 0, 1)", "distance_to_the_next_valence_band_eV": 0.1}, "ground_state": {"method": "r²SCAN+rVV10", "program": "dft", "energy_above_hull_meV_per_atom": 9, "magnetic_order": "none"}, "run_times": {"this_property": ["r²SCAN+rVV10 single point with band energies, 2 runs (8 atoms, 75 k-points): 9 s (bands at 40 k-points) and 18 s (bands at 86 k-points) on 4 vCPUs (Intel Xeon).", "r²SCAN+rVV10 single point with band energies, 3 runs (8 atoms, 75 k-points): from 7 s (bands at 171 k-points) to 26 s (bands at 320 k-points) on 16 vCPUs, summing to 50 s.", "BoltzTraP2, band interpolation and Boltzmann transport (8 atoms, 4 bands, 277 irreducible k-points): 3 s on 4 vCPUs (AMD EPYC).", "Together these used 15 vCPU-minutes."]}}